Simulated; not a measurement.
{"formula": "Ti5MoIr6", "space_group": "Immm", "property": "optical response and colour of a metal", "method": {"name": "r²SCAN", "program": "dft", "known_error": "In our tests on 21 metals, its reflectance near 633 nm missed the measured one by 4 percentage points in the median, but by 19 to 28 in copper, TiN and AuAl₂, and in an earlier test by 38 in VN."}, "notes": ["The spectrum is that of independent particles, without local fields or spin–orbit coupling. The free electrons' damping isn't calculated, but taken as 0.1 eV. The transitions between bands are smeared by 0.1 eV, and their lifetimes, which would smooth peaks and dips, are left out.", "A reflectance is a flat surface's at normal incidence, and the colour is that of its mirror reflection in daylight. They and ε are means over polarisations. The film is free-standing and has that mean ε, and the sunlight is AM1.5G. The sphere is far smaller than the wavelength, and a value for a range is a mean over photon energy.", "The lowest plasmon is taken as the first energy at which ε₁ rises through zero with an ε₂ under 2, or under 5 if that zero is sharp. The strongest peak of energy loss can lie far higher. Over 8 eV ε₁ often grazes zero, so the plasmon can be many eV wide, and another zero could have counted. Its energy hasn't been tested against measurement."], "values": {"unscreened_plasma_energy_of_free_electrons_eV": 3.63, "least_unscreened_plasma_energy_over_polarisations_eV": 3.15, "polarisation_of_plasmon_and_onset": "along a", "lowest_plasmon_eV": 13.38, "interband_onset_eV": null, "reflectance_percent": {"450 nm": 58, "550 nm": 59, "633 nm": 59, "650 nm": 59}, "permittivity_at_633_nm": {"ε1": 16, "ε2": 37}, "interband_ε2": {"0.5 eV": 25, "0.75 eV": 21, "1 eV": 20, "1.25 eV": 24, "1.5 eV": 36, "2 eV": 37, "3 eV": 26, "5 eV": 15}, "colour_CIELAB": {"L*": 81, "a*": 0, "b*": 1, "C*": 1}, "sunlight_absorbed_by_an_opaque_piece_percent": 43, "daylight_through_a_10_nm_film_percent": 11, "width_of_hyperbolic_range_eV": 0.0, "absorption_of_a_small_sphere_in_water_um2_per_um3": {"400 to 700 nm": 7.4, "700 to 1350 nm": 2.4}, "mean_interband_ε2_from_800_to_2500_nm": 24}, "structure": {"cell": {"a": 4.155, "b": 7.042, "c": 12.147}, "sites": [["Ti", "2a", 0, 0, 0], ["Ti", "4i", 0, 0, 0.3604], ["Ti", "4j", 0.5, 0, 0.1861], ["Mo", "2d", 0.5, 0, 0.5], ["Ir", "4h", 0, 0.2859, 0.5], ["Ir", "8l", 0, 0.2288, 0.1673]], "relaxed_in": "r²SCAN", "starting_structure": "a guess, made by putting other elements into another crystal's structure, and relaxing or resizing it with learned potentials"}, "ground_state": {"method": "r²SCAN", "program": "dft", "energy_above_hull_meV_per_atom": 0, "magnetic_order": "none"}, "notes_on_the_results": {"notes": ["The free electrons' plasma energy is 3.63 eV (3.9 along a, 3.9 along b and 3.1 along c). The plasmon is given for light polarised along a, where the crystal conducts best. That polarisation's ε₁ first rises through zero at 0.60 eV, but with an ε₂ of 29 that is too damped to count as a plasmon. The lowest zero that is sharp, or has little loss, is the plasmon at 13.38 eV.", "Up to 8 eV, the mean ε₂ of the transitions between bands has a local peak of 38 at 1.6 eV. For light polarised along a, the ε₂ of the transitions between bands is already over 1 at 0.3 eV, the lowest energy that is looked at, so no onset is given. A clear window, in which it stays under 1 just above the plasmon, is looked for only where the plasmon lies under 5 eV.", "At 633 nm, depending on the polarisation, it reflects 61% along a, 57% along b and 59% along c, a contrast of 4 points.", "The absorption of a small sphere of it in water has no strong, clear peak between 0.5 and 5 eV, but rises to 34 μm² per μm³ by 5 eV. The sphere's plasmon needs ε₁ near −3.5 and a small ε₂.", "From 2.55 eV to 3.70 eV, ε₁ is negative for one polarisation and positive for another, and that is the widest of several such stretches. But to count as hyperbolic it has to be larger in size than ε₂ in both, and no such range is 0.05 eV wide. Within that stretch it comes nearest at 3.50 eV, where ε is −4.5 + 25i along a, 5.4 + 29i along b and −3.8 + 26i along c."]}, "run_times": {"this_property": ["r²SCAN single point with independent-particle optics (12 atoms, 324 k-points, 162-point k-mesh for the optics, 204 bands, k·p interpolation between the k-points): 3.1 min on 4 vCPUs (AMD EPYC)."]}}